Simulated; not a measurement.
{"formula": "VWO4", "space_group": "Cmmm", "property": "surface energy and work function", "of": {"face": "(1 0 0)", "termination": "O, with VWO2 at 1.38 Å beneath it as cut"}, "method": {"name": "r²SCAN on a slab", "program": "dft", "known_error": "In our r²SCAN tests on four faces of Fe and Ni, work functions were 0.25 to 1.0 eV too low, and Fe's mean surface energy matched measurement; other magnets' are untested."}, "notes": ["The slab was started in the crystal's magnetic order, and no other was tried at the face.", "The surface stress is rough: in our test on one face of a metal, it went from 0.8 to 1.9 N/m with the mesh and the thickness.", "The moments are sizes, for each element's outermost atoms, however deep those lie. Each is within a sphere whose radius is about 0.4 of its atom's shortest bond, so a change in that bond at the face changes the value by that alone.", "The cut breaks 10.3 W–O (1.91 Å) bonds per nm², for the two new faces together.", "In r²SCAN+U (U = 1 eV on V and 3 eV on W) the crystal has a gap of 0.27 eV. Here it's relaxed and cut without the U, which our slabs keep only for closed shells, or for magnets with a clear gap. The slab's d or f electrons may still have settled in other orbitals than the crystal's, which isn't checked directly.", "The slab's atoms weren't shaken in DFT, so any distortion that orders the orbitals at the face may have been missed. In our tests with a U on six faces whose ions have a choice of orbitals, shaking lowered two surface energies, by 12 and 23%.", "The slab is bare and stoichiometric. A learned potential (PET-OMat) chose its cut and starting positions, from which r²SCAN relaxed it. A reconstruction may have been missed, and no other thickness was tried.", "The values leave out spin–orbit coupling.", "The remaining notes are on the crystal's structure and ground state.", "Without a U, r²SCAN can turn an insulating oxide or halide with moments into a metal.", "r²SCAN can give a metal moments that are too large, or that the real one lacks, and can choose the wrong order."], "caution": "The crystal's structure or ground state is in some doubt; see the notes after the results.", "values": {"surface_energy_J_per_m2": 1.01, "work_function_eV": 4.79, "tensile_surface_stress_averaged_over_directions_N_per_m": 2.3, "outer_atoms_move_out_from_slab_middle_A": {"O": -0.02}, "moment_within_spheres_of_topmost_atoms_μB": {"V": 1.0}, "their_moment_within_spheres_in_the_crystal_μB": {"V": 1.5}}, "structure": {"cell": {"a": 6.582, "b": 6.794, "c": 2.857}, "sites": [["V", "2a", 0, 0, 0], ["W", "2c", 0.5, 0, 0.5], ["O", "4h", 0.2096, 0, 0.5], ["O", "4i", 0, 0.2936, 0]], "relaxed_in": "r²SCAN", "starting_structure": "a guess, made by putting other elements into another crystal's structure, and relaxing or resizing it with learned potentials", "slab": {"atoms": 48, "thickness_A": 13.2, "surface_cell": {"a": 5.71, "b": 6.79, "gamma": 90.0}}}, "ground_state": {"method": "r²SCAN", "program": "dft", "energy_above_hull_meV_per_atom": 38, "magnetic_order": "ferromagnetic", "kind_of_order_is_decided_in_this_method": false}, "notes_on_the_results": {"notes": ["Relaxing doubles the face's cell.", "The remaining notes are on the crystal's structure and ground state.", "The crystal lies 38 meV per atom above another structure of this formula, one from our own calculations in space group C2/m.", "The magnetic order is undecided, since the lowest states are too close to rank with confidence."]}, "run_times": {"this_property": ["The learned potential PET-OMat, first guess at the structure, which DFT may not use (6 atoms): 17 s on 4 vCPUs (AMD EPYC).", "The learned potential PET-OMat, screening and relaxations of candidate slabs, 3 runs (at most 96 atoms): from 39 s (1 face) to 3.5 min (13 faces) on 16 vCPUs, summing to 5.2 min.", "r²SCAN relaxation in a fixed cell, 4 runs (spin-polarised, cell with vacuum): from 36 s (18 atoms, 104 k-points, 6 steps) to 5.5 min (48 atoms, 42 k-points, 14 steps) on 16 vCPUs (AMD EPYC), summing to 9.5 min.", "r²SCAN single point, 8 runs (spin-polarised): from 19 s (6 atoms, 3,192 k-points) to 2.5 min (48 atoms, 80 k-points, cell with vacuum) on 16 vCPUs, summing to 7.2 min.", "Together these used 5.9 vCPU-hours.", "These runs were for 4 cuts of its faces together."]}}